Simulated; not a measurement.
{"formula": "SrGd2O4", "space_group": "Fd-3m", "property": "Raman spectrum", "method": {"name": "harmonic modes at Γ, from force constants by displacements in r²SCAN, and Raman tensors by perturbation theory in PBEsol, with Placzek's formula for a powder's areas at 532 nm and 300 K, off resonance", "program": "The DFT code, with our own scripts for the modes, their symmetries and their areas", "known_error": "In our tests on 11 magnets with a gap, ten of them with a U, half of 62 measured Raman lines were met within 1.2%, and nine in ten within 3.8%."}, "notes": ["Strongest means of largest area. Widths aren't calculated, and a narrow line may stand taller.", "At third order the DFT code takes a magnet only in a GGA without a U, whose gap is usually far too narrow, and the response may then be several times too large. So the lines' areas, the permittivity and any longitudinal frequency are unsettled, and nothing that rests on them counts as a value.", "Only a few kinds of bond are examined in naming a mode's motion, so it may also stretch others.", "The magnetic order has less symmetry than the atoms, and the modes are averaged over its domains, so any splitting that it causes is left out.", "Scattering by magnons is left out.", "The remaining notes are on the crystal's structure and ground state.", "The gap in r²SCAN is typically 20 to 30% too narrow, by our tests.", "r²SCAN can choose the wrong magnetic order, or give one to a crystal that really has none."], "structure": {"origin_choice": 2, "cell": {"a": 9.913}, "sites": [["Sr", "8a", 0.125, 0.125, 0.125], ["Gd", "16d", 0.5, 0.5, 0.5], ["O", "32e", 0.2661, 0.2661, 0.2661]], "relaxed_in": "r²SCAN", "starting_structure": "a guess, made by putting other elements into a known structure and scaling its cell"}, "values": {"lines_allowed_by_symmetry": 5, "strongest_line_cm-1": null, "strongest_line_percent_of_area": null, "strongest_line_efficiency_1e-9_per_cm_per_sr": null, "total_efficiency_1e-9_per_cm_per_sr": null, "lines": [{"frequency_cm-1": 140, "symmetry": "T2g", "area_percent_of_strongest": null, "kinetic_energy_and_motion": "Sr 95%"}, {"frequency_cm-1": 335, "symmetry": "Eg", "area_percent_of_strongest": null, "kinetic_energy_and_motion": "O 100%; stretches Gd–O"}, {"frequency_cm-1": 385, "symmetry": "T2g", "area_percent_of_strongest": null, "kinetic_energy_and_motion": "O 95%; stretches Sr–O and Gd–O"}, {"frequency_cm-1": 495, "symmetry": "T2g", "area_percent_of_strongest": null, "kinetic_energy_and_motion": "O 100%; stretches Gd–O"}, {"frequency_cm-1": 544, "symmetry": "A1g", "area_percent_of_strongest": null, "kinetic_energy_and_motion": "O 100%; stretches Sr–O and Gd–O"}], "optical_modes_by_where_symmetry_allows_them": {"Raman": "A1g + Eg + 3T2g", "infrared": "4T1u", "neither Raman nor infrared": "2A2u + 2Eu + T1g + 2T2u"}, "mean_electronic_permittivity_in_PBEsol": null}, "ground_state": {"method": "r²SCAN", "program": "dft", "energy_above_hull_meV_per_atom": 26, "magnetic_order": "antiferromagnetic"}, "notes_on_the_results": {"notes": ["By the unsettled areas, the line of largest area, at 335 cm⁻¹ and of symmetry Eg, has an efficiency of 196 × 10⁻⁹ per cm and steradian, and 62% of the area of all the lines. Together, they have 319 × 10⁻⁹ per cm and steradian.", "A separate calculation of its harmonic spectrum, by frozen waves, found no imaginary mode at its own wavevectors.", "The remaining notes are on the crystal's structure and ground state.", "The crystal lies 26 meV per atom above another structure of this formula, a measured one (COD 1532402) in space group Pnma."]}, "run_times": {"this_property": ["r²SCAN finite-difference Γ-point phonons with their ground state (14 atoms, 4×4×4 k-mesh, spin-polarised): 8.6 min on 16 vCPUs (AMD EPYC).", "PBEsol single point, 3 runs (14 atoms, spin-polarised): from 11 s (4×4×4 k-mesh) to 22 s (6×6×6 k-mesh) on 4 vCPUs, summing to 47 s.", "PBEsol DFPT Raman tensors and χ⁽²⁾ with their ground state (14 atoms, 3×3×3 k-mesh, 4×4×4 k-mesh for the field's response in a reduced basis, spin-polarised): 9.9 min on 16 vCPUs (AMD EPYC).", "PBEsol single point with band energies (14 atoms, 6×6×6 k-mesh, bands at 51 k-points, spin-polarised): 19 s on 16 vCPUs (Intel Xeon).", "PBEsol single point with band energies (14 atoms, 6×6×6 k-mesh, bands at 8 k-points, spin-polarised): 25 s on 4 vCPUs (AMD EPYC).", "Together these used 5.1 vCPU-hours."]}}